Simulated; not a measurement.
{"formula": "SrIn2O4", "space_group": "Pnma", "property": "Bader charges", "method": {"name": "r²SCAN, with Bader's analysis of the density", "program": "our DFT code", "known_error": "In our tests on over 100 crystals, our DFT code's and VASP's mean charges of an element differed by 0.01 e in the median, and by about 0.3 e at most, in perchlorates, where our DFT code's match a calculation with all the electrons."}, "notes": ["A Bader charge is not an oxidation state: in a salt it's usually smaller, and in an alloy it also counts how the atoms share the space.", "Our own script averages the atoms' charges, and gives any maximum of the density on a bond between two like atoms of a non-metal or metalloid to those atoms.", "The remaining notes are on the crystal's structure and ground state.", "The gap in r²SCAN is typically 20 to 30% too narrow, by our tests."], "values": {"mean_charges_e": {"Sr": 1.59, "In": 1.91, "O": -1.35}, "mean_basin_volumes_Å3": {"Sr": 15.5, "In": 11.8, "O": 13.5}}, "structure": {"cell": {"a": 9.85, "b": 3.276, "c": 11.531}, "sites": [["Sr", "4c", 0.2442, 0.25, 0.1526], ["In", "4c", 0.0695, 0.25, 0.3887], ["In", "4c", 0.0812, 0.25, 0.8939], ["O", "4c", 0.0805, 0.25, 0.5745], ["O", "4c", 0.2933, 0.25, 0.8334], ["O", "4c", 0.3792, 0.25, 0.5211], ["O", "4c", 0.4774, 0.25, 0.2828]], "relaxed_in": "r²SCAN", "starting_structure": "a measured one from the Crystallography Open Database"}, "ground_state": {"method": "r²SCAN", "program": "our DFT code", "energy_above_hull_meV_per_atom": 0, "magnetic_order": "none"}, "run_times": {"this_property": ["Our DFT code, r²SCAN single point with Bader charges (28 atoms, 108 k-points): 19 s on 16 vCPUs (AMD EPYC)."]}}